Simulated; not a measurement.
{"formula": "K5Se3", "space_group": "I4/m", "property": "effective masses", "method": {"name": "r²SCAN+rVV10 without spin–orbit coupling or phonons, as the bare bands' conductivity masses, averaged over each edge's carriers at 300 K", "program": "The DFT code and BoltzTraP2 26.3.1"}, "notes": ["A carrier's mass is the harmonic mean over directions.", "The distance to the next band is the least at one k-point, among the states within 0.1 eV of the edge.", "A density-of-states mass gives the effective density of states at 300 K, and can lie under the conductivity mass where a band isn't parabolic.", "Values are capped at 50 mₑ. A heavier mass is only rough, and the interpolation's noise can make it far too light.", "Coordinates of k are in the reciprocal axes of the conventional cell."], "caution": "Some of these results are doubtful; see the notes after them.", "structure": {"cell": {"a": 12.796, "c": 6}, "sites": [["K", "4d", 0, 0.5, 0.25], ["K", "8h", 0.0884, 0.2165, 0], ["K", "8h", 0.2752, 0.4075, 0], ["Se", "4e", 0, 0, 0.2979], ["Se", "8h", 0.1545, 0.6562, 0]], "relaxed_in": "r²SCAN+rVV10", "starting_structure": "a calculated one from the Materials Project"}, "values": {"electron_mass_mₑ": 0.44, "electron_masses_by_direction_mₑ": {"in the ab plane": "over 50", "along c": 0.15}, "electron_density_of_states_mass_mₑ": 4.2, "effective_density_of_conduction_states_at_300_K_per_cm3": 2.1e+20, "conduction_bottom_at": "zone-boundary point k = (0.5, 0.5, 0.5)", "distance_to_the_next_conduction_band_eV": 3.34, "hole_mass_mₑ": 5.4, "hole_masses_by_direction_mₑ": {"in the ab plane": 7.1, "along c": 3.6}, "hole_density_of_states_mass_mₑ": 4.4, "effective_density_of_valence_states_at_300_K_per_cm3": 2.3e+20, "valence_top_at": "zone-boundary point k = (1, 0, 0)", "distance_to_the_next_valence_band_eV": 0.0}, "ground_state": {"method": "r²SCAN+rVV10", "program": "dft", "energy_above_hull_meV_per_atom": 0, "magnetic_order": "none"}, "notes_on_the_results": {"notes": ["Electrons, whose edge lies at the zone-boundary point k = (0.5, 0.5, 0.5): 19000 mₑ in the ab plane and 0.15 along c, with a harmonic mean of 0.44. Their density-of-states mass, with all bands and valleys, is 4.19 mₑ. At the edge's own wavevector, the next band lies 3.65 eV higher. Among the states within 0.1 eV of the edge, that vertical distance falls to about 3.34 eV.", "The gap of these bands, 0.91 eV, is well under HSE06's with spin–orbit coupling, 1.55, so a light band's mass is probably too light.", "The remaining notes are on the crystal's structure and ground state.", "At its size, the gap in r²SCAN+rVV10 is typically 20 to 40% too narrow, by our tests, and can be under half the real one."], "on_the_method": {"known_error": "We have no test on bands as narrow as its holes', whose masses depend strongly on the functional, and whose real carriers often hop as small polarons."}}, "run_times": {"this_property": ["r²SCAN+rVV10 single point with band energies, 6 runs (16 atoms, 24 k-points): from 14 s (bands at 267 k-points) to 36 s (bands at 175 k-points) on 16 vCPUs, summing to 1.9 min.", "r²SCAN+rVV10 single point with band energies (16 atoms, 24 k-points, bands at 1 k-point): 16 s on 4 vCPUs (Intel Xeon).", "BoltzTraP2, band interpolation and Boltzmann transport (16 atoms, 9 bands, 687 irreducible k-points): 14 s on 4 vCPUs (Intel Xeon).", "Together these used 33 vCPU-minutes."]}}